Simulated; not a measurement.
{"formula": "W2Ni3Si", "space_group": "Amm2", "property": "relaxed structure and formation energy", "method": {"name": "r²SCAN", "program": "our DFT code", "known_error": "On magnetic metals in our tests, it missed measured formation enthalpies by 0.08 eV per atom and volumes by 2% on average. Its competing phases and elements may have used any of our builds. Put on one zero, their energies agreed within 0.13 meV per atom in nine of ten, but about one magnetic run in fifty ended in another state."}, "notes": ["A learned potential took the relaxation's first steps, and DFT finished it. No distortion of lower symmetry was looked for, except any that an order of spins or orbitals brings, so the crystal may be unstable against one.", "The values with spin–orbit coupling rest on a further run, with no atom moved and the spins started along c. All the others leave it out. In our tests on six compounds, our DFT code and VASP differed by 0.01 eV per atom on average in the coupling's effect on the formation energy.", "The hull is built from a list of measured and predicted phases of these elements, in the same method. Most of those were relaxed by a learned potential and then loosely by DFT, which in a few left the potential's cell as it was.", "In our tests the cohesive energies of 22 transition metals missed by 0.4 eV per atom on average, and a compound carries its elements' errors in proportion.", "The states at the Fermi level are averaged over about 0.1 eV.", "A label such as W1 counts that element's sites, in the structure's order.", "The formation energy is relative to bcc W, ferromagnetic fcc Ni and diamond Si.", "The relaxed crystal is itself among the listed phases, one from the Materials Project."], "caution": "Some of these results are doubtful; see the notes after them.", "values": {"formation_energy_eV_per_atom": -0.217, "energy_above_hull_meV_per_atom": 93, "cohesive_energy_eV_per_atom": 5.98, "band_gap_eV": 0.0, "states_at_fermi_level_per_eV_per_atom": 0.66, "unenhanced_sommerfeld_coefficient_mJ_per_K2_per_mol_of_atoms": 1.56, "density_g_per_cm3": 13.16, "volume_Å3_per_atom": 12.02, "magnetic_order": "ferromagnetic", "kind_of_order_is_decided_in_this_method": false, "net_moment_μB_per_formula_unit": 0.49, "formation_energy_with_spin_orbit_eV_per_atom": -0.205, "band_gap_with_spin_orbit_eV": 0.0, "states_at_fermi_level_with_spin_orbit_per_eV_per_atom": 0.68, "dimensions_of_bonding": 3, "is_polar": true, "nearest_neighbours_Å": {"Ni–Si": 2.24, "Ni–Ni": 2.31, "W–Ni": 2.68}, "neighbours": {"W1": "10 Ni at 2.68 to 2.80 Å, 2 Si at 2.75 Å and 4 W (1 at 2.77, 1 at 2.83 and 2 at 2.90 Å)", "W2": "8 Ni (4 at 2.69, 2 at 2.76 and 2 at 2.77 Å), 4 Si (2 at 2.71 and 2 at 2.79 Å) and 4 W (1 at 2.83, 1 at 2.88 and 2 at 2.90 Å)", "Ni1 and Ni4": "6 Ni at 2.31 to 2.41 Å and 6 W at 2.69 to 2.74 Å [icosahedron]", "Ni2": "4 Si (2 at 2.24 and 2 at 2.44 Å), 2 Ni at 2.37 Å and 6 W (2 at 2.68 and 4 at 2.77 Å) [icosahedron]", "Ni3": "2 Si at 2.26 Å, 4 Ni (1 at 2.36, 1 at 2.37 and 2 at 2.41 Å) and 6 W (1 at 2.69, 4 at 2.76 and 1 at 2.80 Å) [icosahedron]", "Si": "4 Ni (1 at 2.24, 2 at 2.26 and 1 at 2.44 Å), 2 Si at 2.34 and 2.40 Å and 6 W (2 at 2.71, 2 at 2.75 and 2 at 2.79 Å) [icosahedron]"}, "lowest_mixture_of_other_formulas": [{"formula": "Ni3Si", "space_group": "Pm-3m", "share_of_atoms": 0.667, "formation_energy_eV_per_atom": -0.437, "structure_is_from": "the Materials Project"}, {"formula": "W", "share_of_atoms": 0.333}], "energy_above_that_mixture_meV_per_atom": 74}, "structure": {"cell": {"a": 7.553, "b": 4.733, "c": 8.073}, "sites": [["W", "4c", 0.1831, 0, 0], ["W", "4c", 0.3095, 0, 0.3304], ["Ni", "2a", 0, 0, 0.4962], ["Ni", "2b", 0.5, 0, 0.8494], ["Ni", "4c", 0.2592, 0, 0.6603], ["Ni", "4d", 0, 0.2467, 0.2501], ["Si", "4e", 0.5, 0.2469, 0.0858]], "relaxed_in": "r²SCAN", "before_relaxation": {"source": "a calculated one from the Materials Project", "space_group": "Amm2", "cell": {"a": 7.592, "b": 4.768, "c": 8.149}, "sites": [["W", "4c", 0.1834, 0, 0], ["W", "4c", 0.3089, 0, 0.3297], ["Ni", "2a", 0, 0, 0.4963], ["Ni", "2b", 0.5, 0, 0.8469], ["Ni", "4c", 0.2591, 0, 0.6594], ["Ni", "4d", 0, 0.246, 0.2506], ["Si", "4e", 0.5, 0.2466, 0.083]]}}, "notes_on_the_results": {"notes": ["The crystal lies 93 meV per atom above another structure of this formula, one from our own calculations in space group R-3m. That structure has a formation energy of −0.310 eV per atom and 12.0 Å³ per atom, and is listed with 6 atoms in its primitive cell. On its own mesh of k-points, that structure's gap is zero in r²SCAN.", "The magnetic order is undecided, since the lowest states are too close to rank with confidence. DFT often gives a metal weak moments that the real one lacks, so this one's may not be real."]}, "run_times": {"relaxation_and_ground_state": ["The learned potential PET-OMat, first guess at the structure, which DFT may not use (12 atoms): 9 s on 4 vCPUs (AMD EPYC).", "Our DFT code, r²SCAN single point, 4 runs (12 atoms): from 20 s (256 k-points, light settings) to 75 s (256 k-points, spin-polarised, light settings) on 4 vCPUs (Intel Xeon), summing to 3.1 min.", "Our DFT code, r²SCAN single point, 9 runs (spin-polarised): from 17 s (12 atoms, 256 k-points, light settings) to 97 s (24 atoms, 128 k-points, light settings) on 16 vCPUs (Intel Xeon), summing to 9.5 min.", "Our DFT code, r²SCAN relaxation (12 atoms, 288 k-points, spin-polarised, 5 steps): 44 s on 16 vCPUs (Intel Xeon).", "Our DFT code, r²SCAN single point with band energies (12 atoms, 576 k-points, bands at 246 k-points, spin-polarised): 81 s on 16 vCPUs (Intel Xeon).", "Our DFT code, r²SCAN single point with density of states (12 atoms, 144 k-points, 1,152-point k-mesh for the density of states, spin-polarised): 51 s on 16 vCPUs (Intel Xeon).", "Our DFT code, r²SCAN+SOC single point with density of states (12 atoms, 144 k-points, 1,152-point k-mesh for the density of states): 72 s on 16 vCPUs (Intel Xeon).", "Together these used 3.9 vCPU-hours."]}}